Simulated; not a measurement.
{"formula": "InGaP2", "space_group": "I-42d", "property": "point defect", "of": {"defect": "P vacancy"}, "method": {"name": "r²SCAN supercell at one k-point, searched from several starting structures in PBEsol, corrected for its size, and set against HSE06's band edges", "program": "VASP 6.6.1, with our DFT code for the band edges and the permittivity, and pydefect 0.10.1 for the correction", "known_error": "Seven anion vacancies' levels were 0.6 eV from measured ones on average; formation energies were 0.5 eV off for Schottky and Frenkel pairs, nearly all in halides, and a like calculation of neutral oxygen vacancies was 0.8 eV off."}, "notes": ["Charges from +3 to −3 were calculated, in a supercell of 48 atoms whose images lie 10.6 Å apart. There, at one mean-value k-point, away from Γ, VASP relaxed 19 defect structures with PBEsol, and then, with r²SCAN, the best at each charge that the defect held. A relaxation stops, often at its first step in the second functional, once it is predicted to gain under 4 meV more in the first or 8 meV in the second, and that gain is counted. One that runs out of steps may have up to 50 meV left. The size correction (after Kumagai and Oba) uses a static permittivity of 12.1 to 12.2 by axis.", "The remaining notes are on the crystal's structure and ground state.", "The gap in r²SCAN is typically 20 to 30% too narrow, by our tests."], "caution": "Some of these results are doubtful; see the notes after them.", "values": {"host_band_gap_eV": 1.97, "stable_charges": [1, 0, -1, -2], "transition_levels": [{"charges": "+1/0", "above_valence_band_eV": 1.31, "below_conduction_band_eV": 0.66}, {"charges": "0/-1", "above_valence_band_eV": 1.34, "below_conduction_band_eV": 0.62}, {"charges": "-1/-2", "above_valence_band_eV": 1.75, "below_conduction_band_eV": 0.22}], "formation_energy_with_fermi_level_at_valence_band_top_eV": {"+3": 1.18, "+2": 1.32, "+1": 1.14, "0": 2.44, "-1": 3.78, "-2": 5.53, "-3": 7.61}, "formation_energy_with_fermi_level_in_mid_gap_eV": 2.12, "growth_for_these_energies": {"favours_the_defect": "most", "chemical_potentials_from_elements_at_0_K_eV": {"P": -0.76}, "in_equilibrium_with": ["the phases into which the crystal would decompose, in its place", "elemental In", "solid GaP from the Materials Project"]}, "opposite_growth": {"chemical_potentials_from_elements_at_0_K_eV": {"P": 0.0}, "in_equilibrium_with": ["the phases into which the crystal would decompose, in its place", "elemental P"], "adds_to_formation_energy_eV": 0.75}, "unpaired_electrons": {"+1": 0, "0": 1, "-1": 0, "-2": 1}, "capture_of_a_carrier": {"charge_before": 0, "captures": "hole", "zero_phonon_line_eV": 1.31, "relaxation_energy_eV": 0.41, "mean_phonon_energy_meV": 17, "huang_rhys_factor": 23.8, "classical_barrier_to_nonradiative_capture_eV": 0.48, "emission_peak_if_radiative_eV": 0.89, "emission_width_at_300_K_eV": 0.35}}, "structure": {"cell": {"a": 5.69, "c": 11.279}, "sites": [["In", "4a", 0, 0, 0], ["Ga", "4b", 0, 0, 0.5], ["P", "8d", 0.2771, 0.25, 0.125]], "relaxed_in": "r²SCAN", "starting_structure": "a calculated one from the Alexandria database"}, "ground_state": {"method": "r²SCAN", "program": "our DFT code", "energy_above_hull_meV_per_atom": 12, "magnetic_order": "none"}, "notes_on_the_results": {"notes": ["Aligned by the mean electrostatic potential, HSE06's valence-band top lies 0.25 eV below r²SCAN's, and its conduction-band bottom 0.13 eV above r²SCAN's, whose gap is 1.59 eV with the supercell's settings. Unless it is said below, a deep level stays put while those edges move, so its depth changes by that edge's shift.", "At a charge of +1, its 2 nearest Ga (at first 2.37 Å away) move about 0.45 Å outwards, and its 2 nearest In (at first 2.55 Å away) move about 0.4 Å inwards. At a charge of 0, with one unpaired electron and 50% of the atoms' spin on one Ga and one In, its 2 nearest Ga (at first 2.37 Å away) move by up to 0.4 Å outwards and 0.1 Å inwards, and its 2 nearest In (at first 2.55 Å away) move by 0.2 to 0.6 Å inwards. At a charge of −1, its 2 nearest Ga (at first 2.37 Å away) move about 0.35 Å inwards, and its 2 nearest In (at first 2.55 Å away) move about 0.3 Å inwards. At a charge of −2, with one unpaired electron and 41% of the atoms' spin on two Ga and one In, its 2 nearest Ga (at first 2.37 Å away) move about 0.2 Å inwards, and its 2 nearest In (at first 2.55 Å away) move about 0.55 Å inwards.", "At a charge of +3 it or the atoms near it can rearrange, but the best such structure that was found misses being stable by 0.04 eV where it comes nearest: its 2 nearest Ga (at first 2.37 Å away) move about 0.55 Å outwards, and its 2 nearest In (at first 2.55 Å away) move about 0.5 Å outwards.", "These energies put the crystal 12 meV per atom above its competing phases of other formulas, which is within the functional's error, so it is taken as level with them, which narrows the chemical potentials' range or fixes them.", "At a charge of 0 the defect can capture a hole from the valence-band top, which frees 1.31 eV. The atoms then move, by 6.4 amu^½ Å in mass-weighted distance, and give 0.41 eV to phonons, so the emission peaks at 0.89 eV. Of that relaxation, 0.03 eV is the correction for the cell's size, mostly for the ions' polarisation beyond it. The motion and its forces are only those within the cell. By the forces that set off that motion, the phonons' mean energy is 17 meV, and so the Huang–Rhys factor is 24. That makes the band 0.20 eV wide at half its height in the cold, and 0.35 eV at 300 K. The two states' parabolas cross 0.48 eV up, which is the classical barrier to capture without light. Any error in HSE06's gap passes into these energies. Stiff modes rule the phonons' mean energy, so the Huang–Rhys factor is a lower bound. In our tests in GaN, this method's emission peaks were 0.15 to 0.9 eV too low.", "That near the conduction-band bottom, and at so high a charge, (−1/−2) may not lie in the gap at all, given the error of the correction for the cell's size.", "The size correction reaches 1.7 eV, so the energy at a charge of −3 is less sure. The charge 0 is stable by only 0.02 eV, which is within this method's error, so it may not be stable at all.", "The remaining notes are on the crystal's structure and ground state.", "Learned potentials relaxed some other structures of this formula and put them higher, and DFT didn't calculate them, so one may still be lower."]}, "run_times": {"this_property": ["Our DFT code, r²SCAN single point (8 atoms, 75 k-points): 7 s on 4 vCPUs (AMD EPYC).", "Our DFT code, HSE06 single point with band energies (8 atoms, 75 k-points, bands at 3 k-points): 41 s on 16 vCPUs (Intel Xeon).", "Our DFT code, r²SCAN single point with band energies (8 atoms, 5×5×5 k-mesh, bands at 4 k-points): 5 s on 4 vCPUs (AMD EPYC).", "Our DFT code, r²SCAN DFPT Γ-point phonons, permittivity and Born charges with their ground state (8 atoms, 75 k-points, 8×8×8 k-mesh for the density and further k-points of its own for the field's response): 34 s on 16 vCPUs (AMD EPYC).", "pydefect, finite-size charge corrections, 24 runs: 2 to 5 s each on 4 vCPUs, summing to 57 s.", "Its runs, timed or not, include those on the perfect crystal, and any on an element, but not those behind its hull of competing phases."]}}